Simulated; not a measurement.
{"formula": "MnCr2AsO8", "space_group": "Cmmm", "property": "electric field gradients and quadrupole couplings", "method": {"name": "r²SCAN+U (U = 1.7 eV on Mn and 1 eV on Cr)", "program": "dft", "known_error": "In our tests on 74 crystals, none a known magnet or with a U, 83 quadrupole couplings lay typically 10% from the measured ones, but small ones can be far off, and in four salts with nearly degenerate d orbitals Fe's Mössbauer splittings were mostly 1.6 to 3 times too large."}, "notes": ["The gradients are for atoms at rest. Vzz is the tensor's principal value of largest size. A coupling is the size of eQVzz/h, for the isotope's tabulated quadrupole moment Q (Stone, IAEA, INDC(NDS)-0833, 2021). A site's number counts its element's sites in the structure's order.", "The gradients are those of the magnetic state, whose order, uneven filling of the orbitals or slight distortion can give a site a gradient or an asymmetry that the structure's symmetry forbids. Where it makes a site's atoms differ, the largest is given. An NQR line leaves out the hyperfine field of that order, which would split it.", "The remaining notes are on the crystal's structure and ground state.", "r²SCAN+U can choose the wrong magnetic order, or give one to a crystal that really has none."], "caution": "Some of these results are doubtful; see the notes after them.", "structure": {"cell": {"a": 6.2, "b": 6.302, "c": 5.788}, "sites": [["Mn", "2a", 0, 0, 0], ["Cr", "4l", 0, 0.5, 0.2483], ["As", "2d", 0, 0, 0.5], ["O", "4g", 0.3015, 0, 0], ["O", "4h", 0.2945, 0, 0.5], ["O", "8n", 0, 0.1889, 0.2572]], "relaxed_in": "r²SCAN+U (U = 1.7 eV on Mn and 1 eV on Cr)", "starting_structure": "a calculated one from the Alexandria database"}, "values": {"sites": {"Mn": {"Vzz_1e21_V_per_m2": -4.29, "asymmetry": 0.59, "isotope": "55Mn", "quadrupole_coupling_size_MHz": 34.3, "highest_NQR_line_MHz": 9.71}, "Cr": {"Vzz_1e21_V_per_m2": 4.88, "asymmetry": 0.77, "isotope": "53Cr", "quadrupole_coupling_size_MHz": 17.7, "highest_NQR_line_MHz": 9.68}, "As": {"Vzz_1e21_V_per_m2": 2.24, "asymmetry": 0.4, "Vzz_axis": "along b", "isotope": "75As", "quadrupole_coupling_size_MHz": 16.8, "highest_NQR_line_MHz": 8.63}, "O1": {"Vzz_1e21_V_per_m2": 4.98, "asymmetry": 0.41, "isotope": "17O", "quadrupole_coupling_size_MHz": 3.08, "highest_NQR_line_MHz": 0.897}, "O2": {"Vzz_1e21_V_per_m2": 10.7, "asymmetry": 0.62, "isotope": "17O", "quadrupole_coupling_size_MHz": 6.6, "highest_NQR_line_MHz": 1.86}, "O3": {"Vzz_1e21_V_per_m2": -12.5, "asymmetry": 0.49, "isotope": "17O", "quadrupole_coupling_size_MHz": 7.77, "highest_NQR_line_MHz": 2.24}}}, "ground_state": {"method": "r²SCAN+U", "program": "dft", "energy_above_hull_meV_per_atom": 13, "magnetic_order": "ferrimagnetic"}, "notes_on_the_results": {"notes": ["By Löwdin's projections, As's p orbital along the axis of Vzz holds 0.65 electrons, and the two across it 0.66 each on average. These counts move charge from anions to cations, so they compare only between sites with like neighbours, and to about 0.03 electron. In our tests an imbalance of under 0.2 electron followed the gradient poorly.", "At Mn, Cr, O1, O2 and O3, a coarser mesh of k-points may change the gradient by up to a quarter, or by 0.04 × 10²¹ V/m² where it is small.", "The remaining notes are on the crystal's structure and ground state.", "The electrons with a U may settle in several states, and this is the lowest that a search found in this cell.", "The crystal comes out as a metal with its U, which suits insulators: a U favours moments, and an order of charges or orbitals that would open a gap can be missed."]}, "run_times": {"this_property": ["r²SCAN+U single point with electric field gradients, 2 runs (12 atoms, spin-polarised): 33 s (768 k-points) and 72 s (1,694 k-points) on 16 vCPUs (AMD EPYC).", "r²SCAN+U single point (12 atoms, 768 k-points, spin-polarised): 38 s on 16 vCPUs (AMD EPYC).", "Together these used 38 vCPU-minutes."]}}